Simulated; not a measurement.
{"formula": "BiTa7O19", "space_group": "P-6c2", "property": "relaxed structure and formation energy", "method": {"name": "r²SCAN", "program": "dft", "known_error": "On oxides and halides in our tests, it missed measured formation enthalpies by 0.07 eV per atom and volumes by 1% on average. Its competing phases and elements may have used one too. Put on one zero, their energies agreed within 0.13 meV per atom in nine of ten, but about one magnetic run in fifty ended in another state."}, "notes": ["A learned potential took the relaxation's first steps, and DFT finished it. No distortion of lower symmetry was looked for, except any that an order of spins or orbitals brings, so the crystal may be unstable against one.", "The values with spin–orbit coupling rest on a further run, with no atom moved. All the others leave it out. In our tests on four compounds of Pb, formation energies lay 0.12 eV per atom below measured enthalpies on average without the coupling, and 0.03 below with it.", "The hull is built from a list of measured and predicted phases of these elements, in the same method. Most of those were relaxed by a learned potential and then loosely by DFT, which in a few left the potential's cell as it was.", "In our tests the cohesive energies of 22 transition metals missed by 0.4 eV per atom on average, and a compound carries its elements' errors in proportion.", "Without spin–orbit coupling, which lowers free atoms of Tl, Pb, Bi and Po, the cohesive energy is too high.", "A label such as Ta1 counts that element's sites, in the structure's order.", "The formation energy is relative to rhombohedral Bi, bcc Ta and O₂ molecules.", "With spin–orbit coupling a gap in r²SCAN is usually too narrow, so it needn't be nearer the real one than the gap without."], "caution": "Some of these results are doubtful; see the notes after them.", "values": {"formation_energy_eV_per_atom": -2.953, "energy_above_hull_meV_per_atom": 0, "cohesive_energy_eV_per_atom": 7.1, "band_gap_eV": 3.57, "gap_is_direct": false, "least_direct_gap_eV": 3.6, "density_g_per_cm3": 8.78, "volume_Å3_per_atom": 12.47, "magnetic_order": "none", "formation_energy_with_spin_orbit_eV_per_atom": -2.928, "band_gap_with_spin_orbit_eV": 3.26, "least_direct_gap_with_spin_orbit_eV": 3.26, "dimensions_of_bonding": 3, "is_polar": false, "nearest_neighbours_Å": {"Ta–O": 1.91, "Bi–O": 2.43}, "neighbours": {"Bi": "8 O (6 at 2.43 and 2 at 2.69 Å)", "Ta1": "6 O at 1.99 Å [TaO₆ octahedron, angles 80 to 101°]", "Ta2": "7 O (6 at 1.91 to 2.05 and 1 at 2.46 Å) [TaO₇ pentagonal bipyramid]", "O1": "3 Ta at 2.05 Å and 1 Bi at 2.69 Å", "O2": "3 Ta at 2.01 Å", "O3": "2 Ta at 1.91 Å (160° apart)", "O4": "2 Ta at 1.99 and 2.03 Å (135° apart) and 1 Bi at 2.43 Å", "O5": "3 Ta (1 at 1.98, 1 at 1.99 and 1 at 2.46 Å, the nearest two 156° apart)"}, "shortest_distances_of_other_pairs_Å": {"Ta–Ta": 3.46, "Bi–Ta": 3.59}, "lowest_mixture_of_other_formulas": [{"formula": "Ta2O5", "space_group": "C2/c", "share_of_atoms": 0.778, "formation_energy_eV_per_atom": -3.09, "structure_is_by_analogy": true}, {"formula": "BiTaO4", "space_group": "Pnna", "share_of_atoms": 0.222, "formation_energy_eV_per_atom": -2.427, "structure_is_from": "the Materials Project"}], "energy_above_that_mixture_meV_per_atom": -10}, "measured": ["Measured at an unlisted temperature: a = 6.220 Å and c = 20.030 Å (Boltersdorf and Maggard, Journal of Solid State Chemistry, 2015; COD 1561859). The relaxed volume is 0.3% larger. In the measured cell, the relaxed fractional coordinates put every atom within 0.03 Å of its measured place.", "Measured: volume 12.43 Å³/atom (diffraction)."], "structure": {"cell": {"a": 6.226, "c": 20.055}, "sites": [["Bi", "2a", 0, 0, 0], ["Ta", "2c", "1/3", "2/3", 0], ["Ta", "12l", 0.0266, 0.3341, 0.1564], ["O", "4g", 0, 0, 0.134], ["O", "4h", "1/3", "2/3", 0.1669], ["O", "6k", 0.0437, 0.2922, 0.25], ["O", "12l", 0.0991, 0.3832, 0.0571], ["O", "12l", 0.4209, 0.0875, 0.6537]], "relaxed_in": "r²SCAN", "before_relaxation": {"source": "a measured one from the Crystallography Open Database", "space_group": "P-6c2", "cell": {"a": 6.22, "c": 20.03}, "sites": [["Bi", "2a", 0, 0, 0], ["Ta", "2c", "1/3", "2/3", 0], ["Ta", "12l", 0.0271, 0.3345, 0.1561], ["O", "4g", 0, 0, 0.1341], ["O", "4h", "1/3", "2/3", 0.1672], ["O", "6k", 0.0412, 0.2922, 0.25], ["O", "12l", 0.0941, 0.3818, 0.0568], ["O", "12l", 0.4191, 0.0854, 0.6535]]}}, "notes_on_the_results": {"notes": ["Through its 8 O, Bi shares edges with 9 Ta. Through its 6 O, Ta1 shares edges with 3 Bi, and corners with 6 Ta (Ta–O–Ta 135°). Through its 7 O, Ta2 shares edges with 1 Bi and 4 Ta, and corners with 4 Ta.", "Another structure of this formula, one from the Materials Project in space group P6_322, lies 9 meV per atom above the crystal.", "The relaxed crystal is itself among the listed phases, one from the Materials Project, and the Materials Project or the COD lists a sample in its space group.", "No moments survive from a start with parallel spins.", "The band gap is indirect, from K to M. The least direct gap lies at M.", "Its band edges weren't searched for again with spin–orbit coupling, so its gap with that may be too wide.", "Without spin–orbit coupling, a wide gap in r²SCAN of an oxide of Bi is typically within about 10% of the measured edge of absorption."]}, "run_times": {"relaxation_and_ground_state": ["The learned potential PET-MAD, first guess at the structure, which DFT may not use (54 atoms): 12 s on 4 vCPUs (Intel Xeon).", "r²SCAN single point, 2 runs (54 atoms): 24 s (72 k-points) and 26 s (32 k-points, spin-polarised) on 16 vCPUs (AMD EPYC).", "r²SCAN single point (54 atoms, 16 k-points): 18 s on 4 vCPUs (AMD EPYC).", "r²SCAN relaxation (54 atoms, 32 k-points, 5 steps): 20 s on 16 vCPUs (AMD EPYC).", "r²SCAN single point with band energies, 2 runs (54 atoms, 32 k-points): 26 s (bands at 18 k-points) and 37 s (bands at 27 k-points) on 16 vCPUs (AMD EPYC).", "r²SCAN+SOC single point with band energies (54 atoms, 16 k-points, bands at 10 k-points): 57 s on 16 vCPUs (AMD EPYC).", "Together these used 53 vCPU-minutes."]}}